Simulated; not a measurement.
{"formula": "PtF5", "space_group": "C2/c", "property": "a calculation that gave no result", "of": {"calculation": "magnetocrystalline anisotropy", "settings": {"functional": "r2SCAN", "self-consistent": false}}, "method": {"name": "magnetocrystalline anisotropy, for the crystal as relaxed in r²SCAN+rVV10", "program": "dft"}, "notes": ["The remaining notes are on the crystal's structure and ground state.", "Without a U, the gap in r²SCAN+rVV10 of a compound with moments on an open d shell can be several times too narrow.", "The magnetic orders were compared without spin–orbit coupling, which is strong on Pt, and can change which is lowest.", "r²SCAN+rVV10 can choose the wrong magnetic order, or give one to a crystal that really has none."], "caution": "The crystal's structure or ground state is in some doubt; see the notes after the results.", "structure": {"cell": {"a": 9.4, "b": 4.832, "c": 7.105, "beta": 112.1}, "sites": [["Pt", "4a", 0, 0, 0], ["F", "4e", 0, 0.178, 0.25], ["F", "8f", 0.0933, 0.319, 0.9492], ["F", "8f", 0.1943, 0.1494, 0.6447]], "relaxed_in": "r²SCAN+rVV10", "starting_structure": "a calculated one from the Alexandria database"}, "ground_state": {"method": "r²SCAN+rVV10", "program": "dft", "energy_above_hull_meV_per_atom": 15, "magnetic_order": "antiferromagnetic"}, "notes_on_the_results": {"notes": ["The anisotropy is not settled, since second variation couldn't be solved, and self-consistent runs alone aren't made for an order of so low a symmetry. The finest k-mesh has 50 points, with a smearing of 0.05 eV.", "The remaining notes are on the crystal's structure and ground state.", "Another structure of this formula, one from the Materials Project in space group P2_1/c, lies 11 meV per atom below the crystal."]}, "run_times": {"this_calculation": ["r²SCAN single point with force-theorem magnetic anisotropy, stopped by an error (24 atoms, 50 k-points, spin-polarised): 35 s on 16 vCPUs (AMD EPYC).", "r²SCAN single point (24 atoms, 50 k-points, spin-polarised): 16 s on 16 vCPUs (AMD EPYC).", "pymatgen, Ewald sums of magnetic dipoles: 1 s on 4 vCPUs (AMD EPYC).", "Together these used 14 vCPU-minutes."]}}